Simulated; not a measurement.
{"material": "I4/mmm MoSi₂(001) on Fm-3m NiSi₂(111)", "family": "joints between two conductors", "design": {"substrate": "NiSi2", "film": "MoSi2", "fit": 1}, "method": "One abrupt interface between two stoichiometric slabs in vacuum, at 0 K, with the film strained to the substrate. Indices are on the axes of each space group's standard setting. Each crystal was relaxed beforehand in r²SCAN+rVV10 in VASP. The learned potential PET-MAD ranked its faces and endings, and with D3 chose the arrangement, and but for magnetic metals and some other magnets set the film's thinning and inner displacements and each slab's far face, which DFT holds as they are. r²SCAN+rVV10 in our DFT code (PAW, 480 eV, dipole correction) relaxed up to 6 Å on each side of the interface, and the same atoms of each slab alone, for up to three pairs of endings. The values are those of the pair with the highest work of separation less the cost of its two cuts, which is the potential's less what the bare slabs gain in DFT.", "check_against_measurements": {"summary": "The works were compared with published values for 30 pairs. The 6 pairs of solid elements, whose values rest on estimated surface energies, were 0.27 J/m² off (root mean square), but the 24 of a metal on a carbide, nitride or boride, mostly measured as liquid drops and then raised by 28% (the median by which the solid metals' calculated surface energies exceed their liquids' measured surface tensions), were 1.3 J/m² too high on average, and their differences hardly beat predicting none (1.15 against 1.26 J/m²). The work functions of 41 faces, nearly all of elements, were 0.31 eV off, and 0.11 eV too low on average. Works between other compounds, and the distance, are unchecked. About a fifth of the library was added after this comparison: most of its magnets, ordered alloys and semimetals, every crystal of over 24 atoms, and those with Pr, Nd or a noble gas.", "properties": {"work of separation": {"bar": "missed, with an error in a change of 1.18 J/m², against a bar of 0.45 and 1.44 for predicting no change", "least_change_taken_as_resolved": "1.45 J/m²"}, "contact potential": {"bar": "missed, with an error in a change of 0.41 eV, against a bar of 0.30 and 0.82 for predicting no change", "least_change_taken_as_resolved": "0.45 eV"}}}, "warnings": ["Nothing tests how far the two crystals would react in time, or whether this interface could be grown. Other faces, endings or oxygen contents can give very different values."], "substrate": {"formula": "NiSi2", "space_group": "Fm-3m", "lattice_lengths_A": [5.375, 5.375, 5.375], "face": "(111)", "cells_in_the_ending": 1, "outer_planes_before_relaxing": "Si, Ni at 0.8 Å, Si at 1.6 Å", "on_the_relaxed_bare_face": "each element's outermost atom lies at a depth of 0.0 Å for Si and 0.7 Å for Ni", "bare_work_function_eV": 4.65}, "film": {"formula": "MoSi2", "space_group": "I4/mmm", "lattice_lengths_A": [3.198, 3.198, 7.817], "face": "(001)", "cells_in_the_ending": 1, "outer_planes_before_relaxing": "Si, Mo at 1.3 Å, Si at 2.6 Å", "on_the_relaxed_bare_face": "each element's outermost atom lies at a depth of 0.0 Å for Si and 1.2 Å for Mo", "note": "The lattice lengths are the unstrained crystal's, and the bare levels the strained film's.", "bare_work_function_eV": 4.61}, "fit": "6 cells of MoSi₂(001) on 5 of NiSi₂(111), with [010] along [1-21], in 62.5 Å² and 114 atoms; the film is strained by +2.9% and −1.0% in the plane and +0.1% along its normal", "values": {"work_of_separation_J_per_m2": 2.58, "shortest_distance_across_A": 2.28, "contact_potential_eV": -0.03}, "standard_errors": {}, "definitions": {"work_of_separation_J_per_m2": "The energy to part the interface into two relaxed slabs, with the film still strained.", "shortest_distance_across_A": "The shortest distance between an atom of the substrate and one of the film.", "contact_potential_eV": "The film's work function less the substrate's, on the bare faces that join."}, "search": ["the learned potential PET-MAD, with D3's dispersion, relaxed 32 placings, and has a work of separation of 2.64 J/m² for this one", "NiSi₂ ends, before relaxing and in one cell of its face, in Si, Ni at 0.8 Å, Si at 1.6 Å", "MoSi₂ ends, before relaxing and in one cell of its face, in Si, Mo at 1.3 Å, Si at 2.6 Å"], "other_endings": [], "bonding": "shortest distance across 2.28 Å (Si–Si, the film's atom first); contacts within 1.17 times their covalent radii and 0.7 Å of both atoms' shortest: Si–Si 11.2 per nm² at 2.28–2.54 Å, Si–Ni 8.0 per nm² at 2.38–2.60 Å, Mo–Si 6.4 per nm² at 2.74 Å", "structure": {"cell_A": [[0.0, 6.582, 0.0], [-9.501, -3.291, 0.0], [0.0, 0.0, 35.84]], "symbols": "Si Ni Si Si Ni Si Si Ni Si Si Ni Si Si Ni Si Si Ni Si Si Ni Si Si Ni Si Si Ni Si Si Ni Si Si Ni Si Si Ni Si Si Ni Si Si Ni Si Si Ni Si Si Ni Si Si Ni Si Si Ni Si Si Ni Si Si Ni Si Si Mo Si Si Mo Si Si Mo Si Si Mo Si Si Mo Si Si Mo Si Si Mo Si Si Mo Si Si Mo Si Si Mo Si Si Mo Si Si Mo Si Si Mo Si Si Mo Si Si Mo Si Si Mo Si Si Mo Si Si Mo Si", "substrate_atoms": 60, "positions_from_the_learned_potential_A": [[-7.6, 2.2, 6.66], [-7.6, 0.0, 7.42], [-5.7, 1.1, 8.14], [-7.6, 0.0, 9.7], [-5.7, 1.1, 10.5], [-7.6, 2.2, 11.25], [-5.69, 1.09, 12.8], [-7.58, 2.19, 13.56], [-7.62, 0.0, 14.35], [-7.54, 2.2, 15.88], [-7.74, 0.0, 16.66], [-5.96, 1.19, 17.53], [-3.8, 2.2, 6.66], [-3.8, 0.0, 7.42], [-1.9, 1.1, 8.14], [-3.8, 0.0, 9.7], [-1.9, 1.1, 10.5], [-3.8, 2.2, 11.25], [-1.9, 1.09, 12.8], [-3.79, 2.19, 13.55], [-3.83, 0.01, 14.36], [-3.77, 2.18, 15.87], [-3.96, 0.03, 16.66], [-1.91, 1.09, 17.36], [-5.7, -1.09, 6.66], [-5.7, 3.3, 7.42], [-3.8, 4.39, 8.14], [-5.7, 3.29, 9.7], [-3.8, 4.39, 10.5], [-5.7, -1.1, 11.25], [-3.8, 4.4, 12.81], [-5.72, -1.1, 13.56], [-5.68, 3.29, 14.35], [-5.75, -1.09, 15.88], [-5.55, 3.29, 16.66], [-3.67, 4.48, 17.55], [-0.0, 2.2, 6.66], [-0.0, 0.0, 7.42], [-7.6, -2.19, 8.14], [-0.0, 0.0, 9.7], [-7.6, -2.19, 10.5], [-0.0, 2.2, 11.25], [-7.61, -2.2, 12.8], [-0.01, 2.2, 13.55], [-9.48, -3.28, 14.35], [-0.03, 2.18, 15.87], [-9.35, 3.32, 16.65], [-7.35, -2.11, 17.51], [-1.9, 5.49, 6.66], [-1.9, 3.3, 7.42], [-0.0, 4.39, 8.14], [-1.9, 3.29, 9.7], [-0.0, 4.39, 10.5], [-1.9, 5.49, 11.25], [-9.5, 1.11, 12.81], [-1.9, 5.5, 13.61], [-1.9, 3.29, 14.35], [-1.9, 5.53, 15.95], [-1.9, 3.29, 16.66], [-0.11, 4.48, 17.55], [-5.05, -0.25, 29.18], [-3.47, 4.69, 27.96], [-5.05, -0.25, 26.7], [-6.64, 1.4, 25.4], [-5.05, -0.24, 24.13], [-3.47, 4.69, 22.86], [-5.07, -0.25, 21.56], [-3.47, 4.65, 20.26], [-4.89, -0.27, 19.06], [-5.05, 3.04, 29.18], [-3.47, 1.4, 27.96], [-5.05, 3.04, 26.7], [-6.64, -1.89, 25.4], [-5.05, 3.05, 24.13], [-3.48, 1.41, 22.86], [-5.06, 3.04, 21.56], [-3.46, 1.42, 20.35], [-5.12, 3.06, 19.02], [-8.22, -0.25, 29.18], [-6.64, -1.89, 27.96], [-8.22, -0.25, 26.7], [-0.3, 4.69, 25.4], [-8.22, -0.24, 24.13], [-6.63, -1.89, 22.85], [-8.22, -0.25, 21.56], [-6.65, -1.88, 20.24], [-8.16, -0.22, 19.01], [-8.22, 3.04, 29.18], [-6.64, 1.4, 27.96], [-8.22, 3.04, 26.7], [-0.3, 1.4, 25.4], [-8.22, 3.05, 24.13], [-6.64, 1.4, 22.85], [-8.2, 3.05, 21.57], [-6.63, 1.41, 20.24], [-8.37, 3.02, 19.07], [-1.88, 3.04, 29.18], [-0.3, 1.4, 27.96], [-1.89, 3.04, 26.7], [-3.47, 4.69, 25.4], [-1.89, 3.05, 24.13], [-0.3, 1.41, 22.86], [-1.89, 3.05, 21.58], [-0.31, 1.42, 20.36], [-1.89, 3.05, 19.02], [-1.88, -0.25, 29.18], [-0.3, 4.69, 27.96], [-1.89, -0.25, 26.7], [-3.47, 1.4, 25.4], [-1.89, -0.24, 24.13], [-0.3, 4.69, 22.86], [-1.89, -0.24, 21.62], [-0.31, 4.65, 20.26], [-1.88, -0.29, 19.19]], "relaxed_positions_A": [[-7.6, 2.2, 6.66], [-7.6, 0.0, 7.42], [-5.7, 1.1, 8.14], [-7.6, 0.0, 9.7], [-5.7, 1.1, 10.5], [-7.6, 2.2, 11.25], [-5.68, 1.09, 12.8], [-7.56, 2.19, 13.58], [-7.64, 0.0, 14.4], [-7.53, 2.2, 15.9], [-7.73, 0.0, 16.7], [-6.0, 1.21, 17.63], [-3.8, 2.2, 6.66], [-3.8, 0.0, 7.42], [-1.9, 1.1, 8.14], [-3.8, 0.0, 9.7], [-1.9, 1.1, 10.5], [-3.8, 2.2, 11.25], [-1.89, 1.09, 12.8], [-3.78, 2.19, 13.55], [-3.84, 0.02, 14.4], [-3.77, 2.19, 15.88], [-3.95, 0.03, 16.68], [-1.89, 1.06, 17.36], [-5.7, -1.09, 6.66], [-5.7, 3.3, 7.42], [-3.8, 4.39, 8.14], [-5.7, 3.29, 9.7], [-3.8, 4.39, 10.5], [-5.7, -1.1, 11.25], [-3.8, 4.4, 12.82], [-5.73, -1.1, 13.58], [-5.66, 3.29, 14.4], [-5.75, -1.09, 15.9], [-5.55, 3.3, 16.7], [-3.67, 4.48, 17.61], [-0.0, 2.2, 6.66], [-0.0, 0.0, 7.42], [-7.6, -2.19, 8.14], [-0.0, 0.0, 9.7], [-7.6, -2.19, 10.5], [-0.0, 2.2, 11.25], [-7.61, -2.2, 12.81], [-0.01, 2.19, 13.55], [-9.46, -3.27, 14.39], [-0.01, 2.19, 15.88], [-9.33, 3.32, 16.68], [-7.28, -2.08, 17.63], [-1.9, 5.49, 6.66], [-1.9, 3.3, 7.42], [-0.0, 4.39, 8.14], [-1.9, 3.29, 9.7], [-0.0, 4.39, 10.5], [-1.9, 5.49, 11.25], [-9.49, 1.1, 12.82], [-1.9, 5.5, 13.63], [-1.9, 3.28, 14.4], [-1.89, 5.53, 15.97], [-1.89, 3.28, 16.71], [-0.12, 4.49, 17.61], [-5.06, -0.21, 29.3], [-3.48, 4.73, 28.08], [-5.06, -0.21, 26.82], [-6.65, 1.44, 25.52], [-5.06, -0.2, 24.25], [-3.48, 4.73, 22.97], [-5.08, -0.2, 21.63], [-3.46, 4.7, 20.34], [-4.85, -0.2, 19.11], [-5.06, 3.08, 29.3], [-3.48, 1.44, 28.08], [-5.06, 3.08, 26.82], [-6.65, -1.85, 25.52], [-5.06, 3.09, 24.25], [-3.48, 1.45, 22.97], [-5.07, 3.1, 21.64], [-3.48, 1.47, 20.44], [-5.09, 3.08, 19.08], [-8.23, -0.21, 29.3], [-6.65, -1.85, 28.08], [-8.23, -0.21, 26.82], [-0.31, 4.73, 25.52], [-8.23, -0.2, 24.25], [-6.64, -1.85, 22.95], [-8.23, -0.19, 21.64], [-6.64, -1.85, 20.28], [-8.2, -0.21, 19.08], [-8.23, 3.08, 29.3], [-6.65, 1.44, 28.08], [-8.23, 3.08, 26.82], [-0.31, 1.44, 25.52], [-8.23, 3.09, 24.25], [-6.65, 1.44, 22.95], [-8.21, 3.1, 21.63], [-6.65, 1.44, 20.28], [-8.44, 3.09, 19.11], [-1.89, 3.08, 29.3], [-0.31, 1.44, 28.08], [-1.89, 3.08, 26.82], [-3.48, 4.73, 25.52], [-1.89, 3.09, 24.25], [-0.3, 1.45, 22.97], [-1.9, 3.1, 21.67], [-0.31, 1.47, 20.44], [-1.89, 3.06, 19.07], [-1.89, -0.21, 29.3], [-0.31, 4.73, 28.08], [-1.89, -0.21, 26.82], [-3.48, 1.44, 25.52], [-1.89, -0.2, 24.25], [-0.31, 4.73, 22.96], [-1.89, -0.19, 21.69], [-0.33, 4.7, 20.33], [-1.9, -0.2, 19.26]], "largest_force_eV_per_A": 0.034}, "run_times": ["structure search with the learned potential PET-MAD and D3 (114 atoms): 200 s on 16 vCPUs (AMD EPYC).", "r²SCAN+rVV10 relaxation of a slab in our DFT code, 3 runs (54 to 114 atoms): 65 to 342 s each on 16 vCPUs (Intel Xeon).", "r²SCAN+rVV10 single point of a slab in our DFT code, 3 runs (54 to 114 atoms): 38 to 241 s each on 16 vCPUs (Intel Xeon)."]}